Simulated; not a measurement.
{"formula": "FrMnCl3", "space_group": "P6_3/mmc", "property": "electric field gradients and quadrupole couplings", "method": {"name": "r²SCAN+U+rVV10 (U = 1.7 eV on Mn)", "program": "dft", "known_error": "In our tests on 74 crystals, none a known magnet or with a U, 83 quadrupole couplings lay typically 10% from the measured ones, but small ones can be far off, and in four salts with nearly degenerate d orbitals Fe's Mössbauer splittings were mostly 1.6 to 3 times too large."}, "notes": ["The gradients are for atoms at rest. Vzz is the tensor's principal value of largest size. A coupling is the size of eQVzz/h, for the isotope's tabulated quadrupole moment Q (Stone, IAEA, INDC(NDS)-0833, 2021).", "We haven't compared a gradient at Fr with measurement, so the known error doesn't cover it.", "The gradients are those of the magnetic state, whose order, uneven filling of the orbitals or slight distortion can give a site a gradient or an asymmetry that the structure's symmetry forbids. Where it makes a site's atoms differ, the largest is given. An NQR line leaves out the hyperfine field of that order, which would split it.", "The values leave out spin–orbit coupling.", "The remaining notes are on the crystal's structure and ground state.", "Nearly all the compounds of Fr from which the hull is built are copies of like elements' compounds, so a missing competing phase is likelier than usual.", "In our tests on five chlorides and bromides, the gap in r²SCAN with a U was up to 1.5 eV too narrow.", "r²SCAN+U+rVV10 can choose the wrong magnetic order, or give one to a crystal that really has none."], "values": {"sites": {"Fr": {"Vzz_1e21_V_per_m2": 7.34, "asymmetry": 0.0}, "Mn": {"Vzz_1e21_V_per_m2": -0.46, "asymmetry": 0.0, "isotope": "55Mn", "quadrupole_coupling_size_MHz": 3.67, "highest_NQR_line_MHz": 1.1}, "Cl": {"Vzz_1e21_V_per_m2": -5.61, "asymmetry": 0.46, "Vzz_axis": "at right angles to c", "isotope": "35Cl", "quadrupole_coupling_size_MHz": 11.1, "highest_NQR_line_MHz": 5.73}}}, "structure": {"cell": {"a": 7.313, "c": 6.182}, "sites": [["Fr", "2c", "1/3", "2/3", 0.25], ["Mn", "2a", 0, 0, 0], ["Cl", "6h", 0.8412, 0.6824, 0.25]], "relaxed_in": "r²SCAN+U+rVV10 (U = 1.7 eV on Mn)", "starting_structure": "a guess, made by putting other elements into another crystal's structure, with its cell estimated from like compounds, by learned potentials and a fit to DFT's volumes"}, "ground_state": {"method": "r²SCAN+U+rVV10", "program": "dft", "energy_above_hull_meV_per_atom": 0, "magnetic_order": "antiferromagnetic"}, "notes_on_the_results": {"notes": ["By Löwdin's projections, Cl's p orbital along the axis of Vzz holds 1.95 electrons, and the two across it 1.87 each on average. These counts move charge from anions to cations, so they compare only between sites with like neighbours, and to about 0.03 electron. In our tests an imbalance of under 0.2 electron followed the gradient poorly."]}, "run_times": {"this_property": ["r²SCAN+U+rVV10 single point with electric field gradients (10 atoms, 150 k-points, spin-polarised): 9 s on 16 vCPUs (AMD EPYC).", "r²SCAN+U+rVV10 single point (10 atoms, 150 k-points, spin-polarised): 10 s on 16 vCPUs (AMD EPYC).", "Together these used 5.1 vCPU-minutes."]}}